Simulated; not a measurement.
{"step": "Ir(cyclo[CCH2CH2CHCHCH2CH2CH])(MeCp)* → Ir(MeCp)* + cyclo[CCH2CH2CHCHCH2CH2CH]*", "abbreviations": {"MeCp": "methylcyclopentadienyl, C6H7"}, "face": "Ir(111)", "about": "Part of a network of reactions for the thermal atomic layer deposition of Ir on itself. The slab was cut from the crystal at rev-vdW-DF2's lattice (a = 3.859 Å), and is 11.1 Å thick, with its lowest 67% of atoms held. In rev-vdW-DF2's tests of this slab with Cl, CO and an adatom, a finer k-mesh than the energies' moved an energy of adsorption by up to 0.02 eV (1.0%), a wider cell (where the site was the same) by 0.05 eV (2.3%), and more held layers by 0.06 eV (2.9%), where the percentages are of those energies' mean size.", "method": "Plane-wave PAW DFT in our DFT code. rev-vdW-DF2 made the structures and vibrations, from starts that learned potentials proposed, and r²SCAN+rVV10, optB88-vdW and RPBE are single points on those structures. optB88-vdW is close kin to rev-vdW-DF2, so their agreement shows little, and RPBE has no dispersion, so it binds large fragments too weakly. A star marks what is adsorbed. Each fragment is alone in its cell on a clean face, where a film that grows is crowded and rough. Energies are electronic, with no zero-point energy unless they say so. The slab is Ir150, with its lowest 100 atoms held, in a cell of 1.61 nm² by 30 Å, with a dipole correction. Its k-mesh is 2×2 shifted for structures and 3×3 shifted for energies, which are extrapolated from a Gaussian smearing of 0.2 eV. Each energy had a search for lower electronic states. rev-vdW-DF2's also tested for a magnet, and the other methods have spin only where it found one. Wavenumbers are with the slab held still, so by the reduced mass the stretch of a bond to one of its atoms is too low, by up to about half where that atom is much the lighter. Reactants and products are each at their lowest found, and apart, from runs that aren't among those timed here. Atoms count as bonded within 1.22 times the sum of their covalent radii plus 0.1 Å, and hollows of different stacking aren't told apart.", "search": "The learned potential PET-MAD began 32 scans, and refined the lowest. Another learned potential climbed from 32 copies of the lowest tops. DFT tried 2 of the lowest paths, and a lower one may exist. Moves between sites and conformers are taken to be faster than the step. One calculator jumped between all these structures, which is the likely cause of any warning on its trajectory's energy.", "known_errors": ["Against 15 barriers of small molecules on Ru, Rh, Ir and NiAl, derived from measurements (three are those of functionals that match molecular beams, one of them RPBE), the mean absolute error was 0.41 eV (46% of the mean size) in rev-vdW-DF2, 0.50 (55%) in r²SCAN+rVV10, 0.35 (39%) in optB88-vdW and 0.16 (18%) in RPBE. On average rev-vdW-DF2 put the 7 from the gas 0.56 eV (77%) too low, the 5 splittings on the surface 0.29 eV (31%) too low and the 3 recombinations 0.28 eV (22%) too high. In rev-vdW-DF2, 29 differences between them of over 0.2 eV (0.87 on average) were 58% off, and 86% had the right sign. So rev-vdW-DF2 missed our pass mark (0.2 eV and 25%, with differences under 50% off and 85% right in sign). RPBE met it. Trends between faces are barely tested. No measured case had a halogen, a precursor or a large ligand, or was on Mo or a silicide.", "In all 26 whole reactions that were checked against tabulated enthalpies (of metal halides, carbonyls and RuO₄), all four methods put the way from the gaseous precursor to the film too far uphill, by a mean 1.6 to 1.9 eV a molecule (47% to 57% of the mean size). Their spread doesn't show this error, and how it's shared among the steps is unknown.", "A random 162 steps were searched again on PET-MAD alone, about three times as hard and from another seed. In rev-vdW-DF2 its top was over 0.1 eV lower (about 14% of a typical barrier) in 24, and that much higher in 11. Only 10 of the lower ones were converged saddles that lead to the products, and those were at most 0.5 eV lower.", "As a test of the program alone, VASP made r²SCAN+rVV10 single points on the same structures for 1099 steps of smaller fragments without spin. Its barriers differed from our DFT code's by a mean 0.004 eV (0.6% of their mean size), and by at most 0.03."], "outcome": "On the lowest proposed path DFT couldn't converge this step's saddle, so the barrier is only an estimate, which may be too high or too low. The top is no stationary point: DFT relaxed it with its reacting coordinates held where PET-MAD's path was highest, and with springs on any other bond within the adsorbate that was about to part. ", "reaction_energy_eV": {"rev-vdW-DF2": 0.08, "r²SCAN+rVV10": 0.06, "optB88-vdW": 0.09, "RPBE": -0.41, "range": "0.50 eV, 312% of their mean size (0.03 eV without RPBE)", "signs": "differ, but only by RPBE's"}, "in_rev-vdW-DF2": {"apart": {"Ir(cyclo[CCH2CH2CHCHCH2CH2CH])(MeCp)*": "Ir to 4 Ir; C to 1 Ir (×5)", "Ir(MeCp)*": "Ir to 3 Ir", "cyclo[CCH2CH2CHCHCH2CH2CH]*": "C to 2 Ir; C to 1 Ir (×3)"}, "at_the_top": {"bonds_to_the_slab_Å": {"Ir1–Ir(s)": [2.39, 2.48, 2.79, 3.03], "C6–Ir(s)": [2.24], "C9–Ir(s)": [2.17], "C11–Ir(s)": [2.12], "C13–Ir(s)": [2.22], "C15–Ir(s)": [2.01, 2.46], "C16–Ir(s)": [2.16]}, "own_bonds_Å": {"C2–C6": 1.5, "Ir1–C7": 2.04, "C6–C7": 1.52, "C7–C9": 1.51, "C9–C11": 1.5, "C6–C13": 1.44, "C11–C13": 1.49, "C15–C16": 1.45, "C16–C18": 1.52, "C18–C21": 1.56, "C21–C24": 1.5, "C24–C26": 1.34, "C26–C28": 1.51, "C15–C31": 1.51, "C28–C31": 1.56}, "bader_charge_e": -0.25, "bader_charges_e": {"Ir1": 0.07, "C2": 0.03, "C6": -0.06, "C7": -0.12, "C9": -0.08, "C11": -0.09, "C13": -0.1, "C15": -0.18, "C16": -0.1, "C18": 0.04, "C21": 0.04, "C24": -0.03, "C26": -0.05, "C28": 0.04, "C31": 0.04}, "work_function_eV": {"clean": 5.75, "with_it": 4.39}, "d_band_centre_of_the_bonded_atoms_when_clean_eV": -2.13, "largest_move_of_a_slab_atom_Å": 0.25, "structure_Å": "Ir1 0.00 0.00 1.90; C2 -2.52 2.39 3.16; H3 -2.53 2.21 4.25; H4 -3.30 3.13 2.92; H5 -1.54 2.83 2.89; C6 -2.76 1.09 2.44; C7 -1.86 -0.11 2.73; H8 -1.60 -0.16 3.82; C9 -2.63 -1.30 2.22; H10 -2.42 -2.27 2.68; C11 -4.08 -0.91 2.09; H12 -4.82 -1.45 2.70; C13 -4.08 0.57 2.18; H14 -4.99 1.13 2.46; C15 3.14 1.88 1.86; C16 2.93 3.29 2.15; H17 1.86 3.57 2.13; C18 3.68 4.05 3.22; H19 4.77 4.04 3.01; H20 3.37 5.11 3.14; C21 3.43 3.54 4.68; H22 4.25 2.87 4.97; H23 3.48 4.40 5.36; C24 2.12 2.83 4.86; H25 1.28 3.41 5.24; C26 1.91 1.54 4.55; H27 0.91 1.13 4.74; C28 2.90 0.56 3.98; H29 2.33 -0.28 3.54; H30 3.51 0.11 4.79; C31 3.89 1.06 2.89; H32 4.69 1.66 3.34; H33 4.36 0.16 2.44; Ir(s) -1.82 -1.27 0.21; Ir(s) 1.01 -1.30 0.04; Ir(s) -0.46 1.37 -0.01; Ir(s) 2.25 1.14 0.22; Ir(s) -3.19 1.22 0.25; Ir(s) -4.54 -1.21 0.05; Ir(s) 3.64 3.55 0.12"}}, "notes": ["Whatever has over nine atoms other than H is in a wider cell than the rest. Each energy is taken against its own cell's clean slab."], "doubts": ["Some of these results are doubtful; see the notes after them."], "notes_on_the_results": {"doubts": ["Ir(cyclo[CCH2CH2CHCHCH2CH2CH])(MeCp)* has a ring that lies on the slab, and holds its Ir by only one carbon, so it's well on the way to splitting."]}, "run_times": ["a search for a fragment's poses with the learned potential PET-MAD (183 atoms): 1,845 s on 16 vCPUs (AMD EPYC).", "a search for a step's saddles with the learned potential PET-MAD (183 atoms): 3,558 s on 16 vCPUs (AMD EPYC).", "rev-vdW-DF2 search for a saddle and its ends in our DFT code, with the learned potential PET-MAD choosing the steps, 2 runs (183 atoms): 2,583 to 25,574 s each on 16 vCPUs (AMD EPYC).", "rev-vdW-DF2 relaxation of a slab in our DFT code (150 atoms): 177 s on 16 vCPUs (AMD EPYC).", "a run of our DFT code that needed more memory, 2 runs (150 to 183 atoms): 260 to 418 s each on 16 vCPUs (AMD EPYC).", "rev-vdW-DF2 single point on a slab in our DFT code, with a search for lower electronic states, 2 runs (150 to 183 atoms): 769 to 962 s each on 32 vCPUs (AMD EPYC).", "r²SCAN+rVV10 single point on a slab in our DFT code, with a search for lower electronic states, 2 runs (150 to 183 atoms): 475 to 1,059 s each on 16 vCPUs (AMD EPYC).", "optB88-vdW single point on a slab in our DFT code, with a search for lower electronic states, 2 runs (150 to 183 atoms): 189 to 304 s each on 16 vCPUs (AMD EPYC).", "RPBE single point on a slab in our DFT code, with a search for lower electronic states, 2 runs (150 to 183 atoms): 123 to 190 s each on 16 vCPUs (AMD EPYC).", "rev-vdW-DF2 single point on a slab in our DFT code, with a search for lower electronic states (150 atoms): 111 s on 16 vCPUs (AMD EPYC).", "searches for saddles and their ends with a learned potential, and not DFT (183 atoms): 33 s on one shared H100.", "rev-vdW-DF2 force constants of an adsorbate by finite differences in our DFT code, 6 runs (183 atoms): 2,341 to 3,426 s each on 16 vCPUs (AMD EPYC)."]}